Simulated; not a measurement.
{"formula": "NbB2", "space_group": "P6/mmm", "property": "core-level binding energy in X-ray photoemission", "of": {"line": "B 1s"}, "method": {"name": "HSE06 without the valence electrons' spin–orbit coupling, with a core electron lifted to the Fermi level on one atom in a supercell of 81 atoms, and the valence electrons relaxed (ΔSCF)", "program": "dft", "known_error": "In our tests without moments, this calculation in HSE06 missed 25 measured lines of B to Ti by 0.45 eV on average, mostly on the low side."}, "notes": ["The energies are the calculation's own, with no measured line to set their scale. In the supercell, the DFT code's search for a lower state of the electrons was off. Satellites, vibrations and surfaces are left out."], "values": {"binding_energy_from_the_fermi_level_eV": 188.83, "counted_from": "the Fermi level"}, "structure": {"cell": {"a": 3.103, "c": 3.322}, "sites": [["Nb", "1a", 0, 0, 0], ["B", "2d", "1/3", "2/3", 0.5]], "relaxed_in": "r²SCAN", "starting_structure": "a calculated one from the Materials Project"}, "ground_state": {"method": "r²SCAN", "program": "dft", "energy_above_hull_meV_per_atom": 2, "magnetic_order": "none"}, "notes_on_the_results": {"notes": ["The same calculation in plain r²SCAN gives 189.04 eV. Part of that difference is the core's own, and alike in all of the element's crystals."]}, "run_times": {"this_property": ["HSE06 single point (3 atoms, 12×12×12 k-mesh): 33 s on 16 vCPUs (AMD EPYC).", "HSE06 ΔSCF core-level binding energy from a ground state and a spin-polarised core-hole run (81 atoms, 4×4×4 k-mesh): 26 min on 32 vCPUs (Intel Xeon).", "r²SCAN single point (3 atoms, 12×12×12 k-mesh): 3 s on 4 vCPUs (AMD EPYC).", "r²SCAN ΔSCF core-level binding energy from a ground state and a spin-polarised core-hole run (81 atoms, 4×4×4 k-mesh): 84 s on 16 vCPUs (AMD EPYC).", "Together these used 14 vCPU-hours."]}}